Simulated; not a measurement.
{"material": "amorphous Ge₃₀Se₄₂Te₂₈", "family": "selector and phase-change alloys", "design": {"base": "Se", "second": "Te", "second_percent": 28, "third": "Ge", "third_percent": 30, "fourth": null, "fourth_percent": 0}, "nominal_atomic_percent": {"Ge": 30.0, "Se": 42.0, "Te": 28.0}, "method": "One cell of this glass, which learned potentials quenched from the melt and DFT then relaxed. One cell's values scatter about the glass's. The melts were cooled under a load, which was chosen to bring six trial glasses near their measured densities. So fast a quench leaves more disorder than a real glass has, and the composition may really crystallise or unmix. VASP then calculated the cells in r²SCAN+rVV10 at one k-point, without spin. A cell counts as relaxed if no force is over 0.15 eV/Å. A learned potential proposes how the ions follow a strain or a field, and directions in which it slides are pinned. That can leave one cell's modulus a fifth too high. The moduli are Voigt's averages, an upper bound. Neighbours are counted within 0.4 Å of the sum of their covalent radii but not across four-membered rings, and their means are over the atoms. The mean bond length averages each kind of bond's median. The formation energy is from the elements' crystals and molecules, whose runs had their own cutoff and k-meshes, with no correction. The electrons' responses are plain r²SCAN's. The spectrum is of independent electrons on a finer mesh, with the empty bands raised by HSE06's shift. Tauc's line is fitted where α is 100,000 to 400,000 per cm. The index is at 1550 nm, from that spectrum alone. The index leaves out the defects' absorption, below the Tauc gap or under 0.25 eV in r²SCAN. A nearly gapless cell's index can be a fifth from the others'.", "check_against_measurements": {"summary": "Against measurements on chalcogenide films and glasses, this method's mean error, and its root-mean-square error in a change, were: density 3% low and 4% (32 cases, and 1 with no value); Young's modulus 14% low and 20% (32 cases); index 7% high and 11% (18 cases); dielectric constant κ 4% high and 24% (8 cases, and 2 with no value); Tauc gap 22% low and 29% (27 cases). Over amorphous materials of all sorts, they were 1% high and 2% for 50 bond lengths, and 1% high and 13% for 53 coordination numbers. Between like materials the Tauc gap did no better than predicting no change. There were too few cases to judge dielectric constant κ. No formation energy or thermal conductivity was compared.", "properties": {"density": {"bar": "met", "least_change_taken_as_resolved": "10%"}, "Young's modulus": {"bar": "missed, with an error in a change of 20%, against a bar of 13% and 44% for predicting no change", "least_change_taken_as_resolved": "22%"}, "refractive index": {"bar": "missed, with an error in a change of 11%, against a bar of 3.5% and 22% for predicting no change", "least_change_taken_as_resolved": "13%"}, "mean bond length": {"bar": "missed, with an error in a change of 2.7% among films, against a bar of 2% and 22% for predicting no change", "least_change_taken_as_resolved": "4%"}, "mean coordination number": {"bar": "missed, with an error in a change of 13% (15% among films), against a bar of 10% and 69% for predicting no change", "least_change_taken_as_resolved": "17%"}}, "failed": {"Tauc gap, between like materials": "an error in a change of 29%, against a bar of 9% and 24% for predicting no change"}}, "atoms_in_the_cell": {"Ge": 30, "Se": 42, "Te": 28}, "density_g_per_cm3": 4.553, "youngs_modulus_gpa": 14.303, "mean_coordination": 2.58, "mean_bond_length_angstrom": 2.486, "formation_energy_ev_per_atom": -0.093, "static_dielectric_constant": 12.047, "refractive_index": 2.918, "tauc_gap_ev": 0.964, "bulk_modulus_gpa": 12.45, "shear_modulus_gpa": 5.465, "electronic_dielectric_constant": 7.976, "hse06_gap_between_levels_at_gamma_ev": 1.026, "failures": [], "structure_from_the_learned_potential": {"cubic_cell_side_angstrom": 14.829, "positions_angstrom": {"Ge": [[1.463, 0.497, 1.818], [13.875, 6.935, 11.177], [11.787, 4.707, 2.45], [1.491, 4.13, 12.489], [8.336, 2.351, 14.666], [7.575, 0.338, 5.248], [8.812, 5.185, 1.823], [9.498, 13.744, 7.393], [6.635, 10.512, 1.782], [8.6, 13.971, 13.199], [9.174, 11.008, 12.295], [2.945, 10.477, 9.888], [10.816, 8.07, 4.123], [4.499, 4.168, 10.725], [5.856, 9.7, 12.413], [8.095, 9.227, 6.94], [6.503, 11.538, 5.218], [2.384, 5.538, 4.761], [4.931, 2.785, 5.258], [4.649, 14.282, 3.451], [3.694, 8.605, 0.263], [14.032, 12.932, 3.046], [12.339, 12.066, 13.1], [11.515, 1.642, 8.479], [14.446, 3.495, 3.244], [4.672, 5.613, 7.481], [14.726, 9.272, 11.355], [14.696, 12.612, 10.091], [12.833, 4.872, 9.204], [13.15, 10.062, 3.842]], "Se": [[9.928, 0.077, 5.337], [10.472, 0.48, 12.601], [2.119, 12.465, 10.899], [12.953, 2.653, 10.118], [13.892, 10.466, 9.456], [11.971, 8.843, 2.171], [7.953, 2.977, 2.112], [3.997, 3.311, 7.377], [7.887, 12.796, 11.294], [7.272, 2.659, 5.558], [7.041, 6.66, 1.597], [5.803, 9.839, 6.833], [3.862, 0.678, 5.314], [12.256, 2.507, 3.186], [0.612, 14.66, 3.954], [7.726, 4.334, 13.465], [6.903, 0.541, 14.085], [9.299, 10.315, 8.713], [4.876, 8.867, 2.28], [10.718, 5.23, 0.416], [12.17, 12.216, 4.316], [3.826, 0.327, 1.426], [11.268, 10.612, 11.392], [2.253, 10.308, 7.583], [13.846, 5.747, 2.664], [8.054, 8.995, 11.848], [6.99, 14.361, 3.095], [2.761, 6.788, 6.76], [11.615, 6.316, 10.665], [0.933, 2.797, 1.371], [0.072, 6.072, 9.196], [13.124, 13.739, 1.013], [4.992, 6.29, 9.734], [9.807, 0.245, 9.388], [10.566, 1.519, 14.702], [4.948, 7.691, 13.264], [13.373, 13.791, 11.559], [14.665, 5.736, 13.109], [5.293, 10.383, 10.167], [10.093, 5.639, 3.979], [2.118, 8.523, 10.918], [0.36, 10.844, 2.899]], "Te": [[12.915, 0.248, 6.728], [12.157, 4.907, 6.731], [2.279, 12.625, 6.573], [8.469, 3.933, 11.06], [3.985, 11.864, 4.158], [4.444, 4.584, 3.463], [5.611, 11.609, 14.23], [0.659, 13.548, 0.106], [14.385, 10.254, 13.699], [0.344, 14.482, 8.23], [1.703, 7.015, 0.851], [1.949, 3.585, 9.898], [2.884, 10.923, 14.218], [3.964, 4.41, 13.281], [8.423, 8.707, 0.852], [1.704, 7.707, 3.52], [12.773, 8.435, 5.86], [9.976, 3.498, 7.521], [0.709, 1.75, 13.112], [6.391, 2.442, 10.099], [10.954, 11.599, 7.327], [6.809, 13.595, 7.238], [6.682, 6.015, 5.849], [8.711, 9.58, 4.392], [9.294, 11.977, 14.767], [0.854, 3.539, 5.499], [2.442, 1.045, 11.073], [8.404, 6.824, 7.812]]}}, "structure_relaxed_by_dft": {"cubic_cell_side_angstrom": 14.899, "positions_angstrom": {"Ge": [[1.673, 0.815, 1.82], [13.745, 7.481, 10.926], [11.711, 4.609, 2.495], [0.68, 4.687, 12.728], [8.355, 2.021, 14.524], [7.723, 0.177, 5.202], [8.834, 4.937, 1.4], [9.65, 13.911, 7.415], [6.792, 9.912, 2.153], [8.87, 13.733, 13.347], [9.276, 10.692, 12.378], [3.063, 10.79, 9.956], [11.266, 8.053, 4.611], [3.844, 4.114, 11.281], [5.878, 9.699, 12.656], [8.152, 9.407, 6.788], [6.81, 11.345, 4.498], [2.505, 5.442, 5.099], [5.053, 2.582, 5.53], [4.73, 14.314, 3.475], [3.719, 8.594, 0.544], [14.27, 13.057, 2.702], [12.357, 12.075, 12.93], [11.693, 1.933, 8.059], [14.536, 3.637, 3.447], [4.869, 5.26, 7.887], [14.769, 9.724, 11.059], [14.898, 13.032, 9.963], [12.821, 5.269, 8.96], [13.389, 10.224, 3.658]], "Se": [[10.087, 14.832, 5.227], [10.667, 0.317, 12.865], [2.286, 12.889, 10.773], [12.951, 3.005, 9.786], [14.22, 10.933, 9.085], [12.027, 8.87, 2.324], [7.591, 2.928, 1.657], [4.343, 2.944, 7.78], [8.205, 12.612, 11.39], [7.413, 2.513, 5.417], [7.418, 6.451, 0.315], [5.958, 9.532, 5.955], [4.003, 0.459, 5.476], [12.468, 2.466, 3.273], [0.738, 14.73, 3.773], [8.225, 3.615, 12.728], [7.026, 0.099, 14.159], [8.504, 10.836, 8.711], [5.036, 8.31, 2.473], [10.935, 4.826, 0.264], [12.435, 12.429, 4.028], [4.039, 0.594, 1.539], [11.376, 10.177, 11.542], [2.676, 10.286, 7.625], [13.699, 5.838, 2.917], [7.987, 8.734, 12.16], [7.067, 14.347, 3.023], [2.963, 6.512, 7.194], [11.56, 6.688, 10.427], [1.268, 3.164, 1.747], [0.039, 6.407, 9.146], [13.487, 13.962, 0.631], [5.17, 5.804, 10.204], [10.024, 0.644, 9.16], [10.542, 1.207, 0.131], [4.59, 7.812, 13.329], [13.269, 13.865, 11.39], [14.54, 6.761, 13.101], [5.374, 10.657, 10.489], [9.716, 5.409, 3.568], [2.1, 8.847, 10.88], [0.43, 10.956, 2.407]], "Te": [[13.138, 0.244, 6.629], [12.216, 5.487, 6.48], [2.33, 12.362, 6.233], [7.416, 2.234, 10.756], [3.918, 11.844, 3.895], [4.605, 4.52, 3.872], [6.02, 11.419, 14.767], [0.968, 14.187, 14.692], [14.599, 10.656, 13.41], [0.526, 14.821, 8.089], [1.576, 7.214, 1.155], [1.377, 3.723, 10.295], [3.256, 11.107, 0.09], [3.118, 4.781, 13.718], [8.763, 8.467, 1.104], [1.635, 7.602, 3.882], [13.554, 9.003, 5.901], [10.177, 3.739, 7.01], [14.106, 2.643, 13.334], [4.866, 1.743, 11.57], [10.802, 11.771, 8.312], [7.06, 13.546, 7.202], [6.911, 5.798, 6.316], [9.608, 10.288, 4.845], [9.398, 11.654, 14.866], [0.836, 3.521, 5.751], [1.297, 1.374, 12.058], [8.554, 7.15, 8.025]]}}, "run_times": ["melt and quench on a learned NEP in LAMMPS, and an anneal on PET-MAD-S 1.6, 6 runs (100 atoms): 816 to 1,136 s each on 4 vCPUs (AMD EPYC, Intel Xeon).", "r²SCAN+rVV10 relaxation in VASP, 6 runs (100 atoms): 544 to 1,751 s each on 16 vCPUs (AMD EPYC, Intel Xeon).", "r²SCAN response to a field in VASP, 4 runs (100 atoms): 1,873 to 3,301 s each on 16 vCPUs (AMD EPYC).", "r²SCAN+rVV10 force constants in VASP, 4 runs (100 atoms): 467 to 850 s each on 16 vCPUs (AMD EPYC, Intel Xeon).", "r²SCAN+rVV10 elastic constants in VASP, 6 runs (100 atoms): 716 to 2,013 s each on 16 vCPUs (AMD EPYC, Intel Xeon).", "HSE06 levels in VASP, 4 runs (100 atoms): 177 to 261 s each on 16 vCPUs (AMD EPYC, Intel Xeon).", "r²SCAN optical spectrum in VASP, 4 runs (100 atoms): 427 to 815 s each on 16 vCPUs (AMD EPYC)."]}